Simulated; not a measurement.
{"formula": "Ti3Zn2In", "space_group": "P4/mmm", "property": "electric field gradients and quadrupole couplings", "method": {"name": "r²SCAN", "program": "dft", "known_error": "In our tests on 74 crystals, none a known magnet or with a U, 83 quadrupole couplings lay typically 10% from the measured ones, but small ones can be far off, and in four salts with nearly degenerate d orbitals Fe's Mössbauer splittings were mostly 1.6 to 3 times too large."}, "notes": ["The gradients are for atoms at rest. Vzz is the tensor's principal value of largest size. A coupling is the size of eQVzz/h, for the isotope's tabulated quadrupole moment Q (Stone, IAEA, INDC(NDS)-0833, 2021). A site's number counts its element's sites in the structure's order.", "Spin–orbit coupling is left out, which can move the gradients at and beside In. In our tests it moved some heavy elements' by next to nothing, and Bi's in Bi₂Se₃ by over half.", "The gradients are those of the magnetic state, whose order, uneven filling of the orbitals or slight distortion can give a site a gradient or an asymmetry that the structure's symmetry forbids. Where it makes a site's atoms differ, the largest is given. An NQR line leaves out the hyperfine field of that order, which would split it.", "The remaining notes are on the crystal's structure and ground state.", "r²SCAN can give a metal moments that are too large, or that the real one lacks, and can choose the wrong order."], "caution": "Some of these results are doubtful; see the notes after them.", "values": {"sites": {"Ti1": {"Vzz_1e21_V_per_m2": 1.36, "asymmetry": 0.0, "isotope": "49Ti", "quadrupole_coupling_size_MHz": 8.12, "highest_NQR_line_MHz": 1.74}, "Ti2": {"Vzz_1e21_V_per_m2": 1.42, "asymmetry": 0.0, "isotope": "49Ti", "quadrupole_coupling_size_MHz": 8.48, "highest_NQR_line_MHz": 1.82}, "Zn": {"Vzz_1e21_V_per_m2": -4.83, "asymmetry": 0.0, "isotope": "67Zn", "quadrupole_coupling_size_MHz": 14.3, "highest_NQR_line_MHz": 4.28}, "In": {"Vzz_1e21_V_per_m2": -11.9, "asymmetry": 0.0, "Vzz_axis": "along c", "isotope": "115In", "quadrupole_coupling_size_MHz": 222, "highest_NQR_line_MHz": 37.1}}}, "structure": {"cell": {"a": 2.878, "c": 12.069}, "sites": [["Ti", "1a", 0, 0, 0], ["Ti", "2g", 0, 0, 0.3119], ["Zn", "2h", 0.5, 0.5, 0.1576], ["In", "1d", 0.5, 0.5, 0.5]], "relaxed_in": "r²SCAN", "starting_structure": "a calculated one from the Alexandria database"}, "ground_state": {"method": "r²SCAN", "program": "dft", "energy_above_hull_meV_per_atom": 16, "magnetic_order": "antiferromagnetic", "kind_of_order_is_decided_in_this_method": false}, "notes_on_the_results": {"notes": ["By Löwdin's projections, In's p orbital along the axis of Vzz holds 1.08 electrons, and the two across it 0.76 each on average. These counts move charge from anions to cations, so they compare only between sites with like neighbours, and to about 0.03 electron. In our tests such counts followed large changes of a gradient, but not always those of about 10%.", "At Ti1, Ti2 and Zn, a coarser mesh of k-points may change the gradient by up to a quarter, or by 0.04 × 10²¹ V/m² where it is small.", "The remaining notes are on the crystal's structure and ground state.", "The magnetic order is undecided, since the lowest states are too close to rank with confidence."]}, "run_times": {"this_property": ["r²SCAN single point with electric field gradients, 2 runs (12 atoms, spin-polarised): 29 s (450 k-points) and 39 s (968 k-points) on 16 vCPUs (AMD EPYC).", "r²SCAN single point (12 atoms, 576 k-points, spin-polarised): 26 s on 16 vCPUs (AMD EPYC).", "Together these used 25 vCPU-minutes."]}}